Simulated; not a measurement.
{"formula": "CaNi4B4", "space_group": "P4_2/n", "property": "relaxed structure and formation energy", "method": {"name": "r²SCAN", "program": "dft", "known_error": "On alloys and other crystals with few anions or none in our tests, it missed measured formation enthalpies by 0.05 eV per atom and volumes by 1.5% on average. Its competing phases and elements may have used any of our builds. Put on one zero, their energies agreed within 0.13 meV per atom in nine of ten, but about one magnetic run in fifty ended in another state."}, "notes": ["A learned potential took the relaxation's first steps, and DFT finished it. No distortion of lower symmetry was looked for, except any that an order of spins or orbitals brings, so the crystal may be unstable against one.", "The hull is built from a list of measured and predicted phases of these elements, in the same method. Most of those were relaxed by a learned potential and then loosely by DFT, which in a few left the potential's cell as it was.", "In our tests the cohesive energies of 22 transition metals missed by 0.4 eV per atom on average, and a compound carries its elements' errors in proportion.", "The states at the Fermi level are averaged over about 0.1 eV.", "The formation energy is relative to fcc Ca, ferromagnetic fcc Ni and α-rhombohedral B.", "Our list of phases has no other structure of this formula, so none was compared."], "values": {"formation_energy_eV_per_atom": -0.347, "energy_above_hull_meV_per_atom": 51, "cohesive_energy_eV_per_atom": 5.4, "band_gap_eV": 0.0, "states_at_fermi_level_per_eV_per_atom": 0.44, "unenhanced_sommerfeld_coefficient_mJ_per_K2_per_mol_of_atoms": 1.04, "density_g_per_cm3": 5.65, "volume_Å3_per_atom": 10.38, "magnetic_order": "none", "dimensions_of_bonding": 3, "is_polar": false, "nearest_neighbours_Å": {"B–B": 1.73, "Ni–B": 1.99, "Ca–B": 2.76}, "neighbours": {"Ca": "12 B (4 at 2.76, 4 at 2.84 and 4 at 3.32 Å) and 8 Ni (4 at 2.94 and 4 at 3.04 Å)", "Ni": "5 B (4 at 1.99 to 2.05 and 1 at 2.44 Å), 6 Ni (1 at 2.53, 4 at 2.59 and 1 at 2.72 Å) and 2 Ca at 2.94 and 3.04 Å", "B": "1 B at 1.73 Å, 5 Ni (4 at 1.99 to 2.05 and 1 at 2.44 Å) and 3 Ca (1 at 2.76, 1 at 2.84 and 1 at 3.32 Å)"}, "shortest_distances_of_other_pairs_Å": {"Ca–Ca": 3.76}, "lowest_mixture_of_other_formulas": [{"formula": "CaNi12B6", "space_group": "R-3m", "share_of_atoms": 0.528, "formation_energy_eV_per_atom": -0.36, "structure_is_from": "the Materials Project"}, {"formula": "CaNi2B2", "space_group": "C2/c", "share_of_atoms": 0.278, "formation_energy_eV_per_atom": -0.413, "structure_is_from": "our own calculations"}, {"formula": "CaB6", "space_group": "Pm-3m", "share_of_atoms": 0.194, "formation_energy_eV_per_atom": -0.477, "structure_is_from": "the Materials Project"}], "energy_above_that_mixture_meV_per_atom": 51}, "structure": {"origin_choice": 2, "cell": {"a": 7.048, "c": 3.762}, "sites": [["Ca", "2a", 0.25, 0.25, 0.25], ["Ni", "8g", 0.1096, 0.6386, 0.1439], ["B", "8g", 0.0485, 0.9181, 0.1462]], "relaxed_in": "r²SCAN", "before_relaxation": {"source": "a calculated one from the Alexandria database", "space_group": "P4_2/n", "origin_choice": 2, "cell": {"a": 7.074, "c": 3.815}, "sites": [["Ca", "2a", 0.25, 0.25, 0.25], ["Ni", "8g", 0.1093, 0.6367, 0.1391], ["B", "8g", 0.0506, 0.9191, 0.1419]]}}, "notes_on_the_results": {"notes": ["The relaxed crystal is itself among the listed phases, one from Alexandria.", "No lower state came from starting with parallel or opposed spins."]}, "run_times": {"relaxation_and_ground_state": ["The learned potential PET-OMat, first guess at the structure, which DFT may not use (18 atoms): 11 s on 4 vCPUs (AMD EPYC).", "r²SCAN single point, 2 runs (18 atoms): 21 s (450 k-points) and 23 s (48 k-points, spin-polarised) on 4 vCPUs.", "r²SCAN relaxation (18 atoms, 192 k-points, 6 steps): 25 s on 4 vCPUs (Intel Xeon Platinum 8488C).", "r²SCAN single point, 9 runs (spin-polarised, light settings): from 7 s to 20 s (both of those: 18 atoms, 180 k-points) on 16 vCPUs (AMD EPYC), summing to 1.8 min.", "r²SCAN single point, 2 runs (18 atoms, light settings): 12 s (192 k-points) and 13 s (180 k-points) on 4 vCPUs (AMD EPYC).", "r²SCAN single point with band energies (18 atoms, 224 k-points, bands at 176 k-points): 43 s on 4 vCPUs (Intel Xeon 6975P-C).", "Together these used 39 vCPU-minutes."]}}